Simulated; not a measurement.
{"formula": "Cs2Pb(NO3)2Cl2", "space_group": "I4_1/amd", "property": "large polarons", "method": {"name": "r²SCAN, by Fröhlich's model and Feynman's solution of it, from the band masses, the Born charges and the vibrations at Γ", "program": "dft", "known_error": "In our tests on six simple semiconductors and halides, the electrons' coupling lay within 20% of the value that follows from measurements in five (listed by Devreese, arXiv:cond-mat/0004497) and was half of it in CuCl (whose measured phonon we took from memory), and holes, edges of d or f bands and compounds of Pb, Bi or Po weren't tested."}, "notes": ["Spin–orbit coupling is left out. Where an edge is made of the levels of Pb, other than s levels, it can change that carrier's mass severalfold, and the other values change with the mass.", "Masses are in electron masses, at the polar phonons' energy from each band edge, and α is the Fröhlich coupling. The model leaves out short-range forces, which can trap a carrier whatever its α.", "Here k is in the reciprocal vectors of the cell that is given.", "The remaining notes are on the crystal's structure and ground state.", "The gap in r²SCAN is typically 20 to 30% too narrow, by our tests.", "With spin–orbit coupling a gap in r²SCAN is usually too narrow, so it needn't be nearer the real one than the gap without."], "values": {"electron_frohlich_coupling": 15.9, "electron_polaron_binding_meV": null, "electron_polaron_mass_m_e": null, "hole_frohlich_coupling": 4.97, "hole_polaron_binding_meV": 127, "hole_polaron_mass_m_e": null, "mean_longitudinal_polar_phonon_meV": 24}, "structure": {"origin_choice": 2, "cell": {"a": 5.714, "c": 32.814}, "sites": [["Cs", "8e", 0, 0.25, 0.3019], ["Pb", "4a", 0, 0.75, 0.125], ["N", "8e", 0, 0.25, 0.7778], ["Cl", "8e", 0, 0.25, 0.1153], ["O", "8e", 0, 0.25, 0.0099], ["O", "16h", 0, 0.0598, 0.7974]], "relaxed_in": "r²SCAN", "starting_structure": "a measured one from the Crystallography Open Database"}, "ground_state": {"method": "r²SCAN", "program": "dft", "energy_above_hull_meV_per_atom": 0, "magnetic_order": "none"}, "notes_on_the_results": {"notes": ["ε∞ is 3.00 and ε₀ is 13.8, and 1/ε∞ − 1/ε₀, as a mean over directions, is 0.260. The longitudinal polar modes that screen most lie between 14 and 25 meV.", "Electrons, at a point near k = (0.43, 0.03, 0.17): the conductivity mass is 3.3, and α uses ⟨√m⟩² = 6.0. Summed over the polar modes, α is 15.91, and with a mean phonon of 24 meV the length √(ħ/2mω) is 5.2 Å. The polaron is bound by 705 meV, and its mass is 5400. With the band's anisotropy, the coupling adds to the polaron's mass, to first order, as α = 20.25 would in a round band. By direction and band, the masses run from about 2.1 to 54 or more, so one mass stands for them only roughly. The polaron's binding and mass count as no value, since so strongly coupled a carrier may well trap itself and hop, which a large polaron's model doesn't describe.", "Holes, at the zone-boundary point k = (0.5, 0.5, 0.5): the conductivity mass is 0.40, and α uses ⟨√m⟩² = 0.59, over 2 bands. Summed over the polar modes, α is 4.97, and with a mean phonon of 24 meV the length √(ħ/2mω) is 16.5 Å. The polaron is bound by 127 meV, and its mass is 3.9. With the band's anisotropy, the coupling adds to the polaron's mass, to first order, as α = 7.03 would in a round band. The bands' mixing, which is left out, would make the polaron heavier. By direction and band, the masses run from about 0.26 to 27 or more, so one mass stands for them only roughly. The polaron's mass counts as no value, since at so strong a coupling it rises steeply with any error in α, and the carrier may trap itself. The conductivity mass and the polaron's mass are unsure, since they depend on how the band is interpolated and averaged between the calculated directions.", "Each band within 0.12 eV of an edge is calculated out to 0.4 Å⁻¹ from it, and interpolated smoothly between the calculated directions. The conductivity mass is from the carriers' mean squared speed in those bands, by Boltzmann's weights. Their kT is set to two fifths of the phonons' energy, so that a parabolic band's current would be carried at that energy.", "For the coupling and the range of masses, a band is taken as a parabola in each direction, which understates α and the polaron's mass where it flattens further out. Where it doesn't reach the phonons' energy, the parabola is fitted where it comes nearest to that, and is rough. In the coupling, a split-off band counts by its Boltzmann factor at 300 K, or is left out if it's over 0.04 eV away and flat in some direction. A polaron's mass is the conductivity mass times the factor that Feynman's whole solution gives for the ellipsoid that best fits its band."]}, "run_times": {"this_property": ["r²SCAN DFPT Γ-point phonons, permittivity and Born charges with their ground state (26 atoms, 25 k-points, 6×6×6 k-mesh for the density and further k-points of its own for the field's response): 2.3 min on 16 vCPUs (AMD EPYC).", "r²SCAN DFPT Γ-point phonons with their ground state (26 atoms, 100 k-points): 1.8 min on 16 vCPUs (AMD EPYC).", "r²SCAN single point with band energies, 2 runs (26 atoms, 25 k-points): 11 s (bands at 49 k-points) and 39 s (bands at 393 k-points) on 16 vCPUs (AMD EPYC).", "r²SCAN single point with band energies (26 atoms, 25 k-points, bands at 1 k-point): 13 s on 4 vCPUs (AMD EPYC).", "Together these used 80 vCPU-minutes."]}}